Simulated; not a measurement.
{"formula": "Ti2RhPd5", "space_group": "Pbam", "property": "electric field gradients and quadrupole couplings", "method": {"name": "r²SCAN", "program": "our DFT code", "known_error": "In our tests on 74 crystals, 83 quadrupole couplings of various elements lay typically 10% from the measured ones, and within 25% four times in five, though small ones can be far off."}, "notes": ["The gradients are for atoms at rest. Vzz is the tensor's principal value of largest size. A coupling is the size of eQVzz/h, for the isotope's tabulated quadrupole moment Q (Stone, IAEA, INDC(NDS)-0833, 2021). A site's number counts its element's sites in the structure's order."], "caution": "Some of these results are doubtful; see the notes after them.", "structure": {"cell": {"a": 5.514, "b": 11.024, "c": 3.848}, "sites": [["Ti", "4g", 0.2344, 0.1194, 0], ["Rh", "2b", 0, 0, 0.5], ["Pd", "2d", 0, 0.5, 0.5], ["Pd", "4g", 0.2464, 0.3745, 0], ["Pd", "4h", 0.0087, 0.7494, 0.5]], "relaxed_in": "r²SCAN", "starting_structure": "a calculated one from the Alexandria database"}, "values": {"sites": {"Ti": {"Vzz_1e21_V_per_m2": 0.31, "asymmetry": 0.8, "Vzz_axis": "at 90° to its shortest bond (to Rh)", "isotope": "49Ti", "quadrupole_coupling_size_MHz": 1.83, "highest_NQR_line_MHz": 0.365}, "Rh": {"Vzz_1e21_V_per_m2": -6.57, "asymmetry": 0.16}, "Pd1": {"Vzz_1e21_V_per_m2": -6.63, "asymmetry": 0.11, "isotope": "105Pd", "quadrupole_coupling_size_MHz": 106, "highest_NQR_line_MHz": 31.7}, "Pd2": {"Vzz_1e21_V_per_m2": -6.58, "asymmetry": 0.07, "isotope": "105Pd", "quadrupole_coupling_size_MHz": 105, "highest_NQR_line_MHz": 31.5}, "Pd3": {"Vzz_1e21_V_per_m2": -6.5, "asymmetry": 0.03, "isotope": "105Pd", "quadrupole_coupling_size_MHz": 104, "highest_NQR_line_MHz": 31.1}}}, "ground_state": {"method": "r²SCAN", "program": "our DFT code", "energy_above_hull_meV_per_atom": 5, "magnetic_order": "none"}, "notes_on_the_results": {"notes": ["At Ti, a coarser mesh of k-points changes the gradient by 6%.", "The gradient at Pd1, Pd2 and Pd3 is what is left of large parts that cancel. In our repeats of gradients over 0.3 × 10²¹ V/m² that passed our other checks, our DFT code's and VASP's sizes differed by over a quarter at 3 of 36 sites of Pd and 12 of 55 of Pt.", "At Rh, Pd1, Pd2 and Pd3, a coarser mesh of k-points may change the gradient by up to a quarter, or by 0.04 × 10²¹ V/m² where it is small."]}, "run_times": {"this_property": ["Our DFT code, r²SCAN single point with electric field gradients, 2 runs (16 atoms): 19 s (420 k-points) and 35 s (768 k-points) on 16 vCPUs (Intel Xeon)."]}}